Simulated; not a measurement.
{"formula": "ZnNi3O7", "space_group": "R-3", "property": "dielectric response", "method": {"name": "r²SCAN+U (U = 2.4 eV on Ni) perturbation theory, at 0 K", "program": "dft", "known_error": "In our tests against measurements, in r²SCAN without a U, electronic permittivities over 5, in transition metals' compounds, were typically 16% too high (12 crystals), and static ones under 20 in those compounds were 13% off (10, mostly measured at room temperature)."}, "notes": ["In our tests on crystals that have gaps under 1.5 eV and no Pb or Bi, the electronic permittivity was up to 40% off.", "The indices and the reflectance, at normal incidence, hold well below the gap and above the vibrations, and the polarisability is by Clausius and Mossotti's relation. A single permittivity is a mean over directions, and the single index and the reflectance follow from the mean electronic permittivity. The principal indices are listed lowest first, and the birefringence is their spread.", "Tensors have x along a and y in the plane of a and b, and a Born tensor is that of the atom at its site's listed position, with a row for each direction of the field. An element's sites are numbered in the structure's order.", "The listed frequencies are harmonic, at Γ and transverse, with each degenerate set given once. Stability away from Γ wasn't calculated.", "The remaining notes are on the crystal's structure and ground state.", "In a compound of low-spin Fe, Co or Ni without moments, the gap in r²SCAN+U can be too wide as well as too narrow."], "values": {"static_permittivity": 12.0, "electronic_permittivity": 8.87, "ionic_permittivity": 3.15, "refractive_index": 2.98, "principal_refractive_indices": [2.23, 3.29, 3.29], "birefringence": 1.06, "reflectance_below_the_gap": 0.247, "electronic_polarisability_Å3_per_formula_unit": 19.1, "static_permittivity_tensor": [[14.6, 0, 0], [0, 14.6, 0], [0, 0, 6.92]], "electronic_permittivity_tensor": [[10.8, 0, 0], [0, 10.8, 0], [0, 0, 4.97]], "born_charges_e": [{"site": "Zn", "mean": 2.39, "tensor": [[2.16, 0.13, 0], [-0.13, 2.16, 0], [0, 0, 2.84]]}, {"site": "Ni", "mean": 2.71, "tensor": [[4.28, -0.15, 0.46], [-0.06, 3.27, -0.04], [0.35, -0.22, 0.57]]}, {"site": "O1", "mean": -1.72, "tensor": [[-1.92, 0.27, 0], [-0.27, -1.92, 0], [0, 0, -1.31]]}, {"site": "O2", "mean": -1.5, "tensor": [[-2.01, 0.04, 0.05], [0.26, -2.21, 0.02], [0.15, -0.04, -0.29]]}, {"site": "O3", "mean": -1.43, "tensor": [[-2.18, -0.38, 0.25], [-0.41, -1.31, -0.77], [0.2, -0.41, -0.8]]}], "infrared_active_frequencies_cm-1": [166, 180, 211, 270, 324, 346, 396, 402, 522, 526, 538, 563, 584, 599, 616, 627, 630, 656, 679, 709], "permittivity_that_each_adds": [0.51, 0.39, 0.01, 0.02, 0.01, 0.02, 0.0, 0.01, 0.08, 0.0, 0.01, 0.0, 0.04, 1.22, 0.64, 0.0, 0.03, 0.0, 0.08, 0.07], "other_optical_frequencies_cm-1": [143, 156, 180, 249, 279, 297, 370, 403, 416, 419, 520, 539, 549, 555, 576, 578, 603, 613, 636, 645, 677, 705], "highest_polar_longitudinal_frequency_cm-1": 725}, "structure": {"cell": {"a": 7.372, "c": 14.058}, "sites": [["Zn", "6c", 0, 0, 0.1249], ["Ni", "18f", 0.0474, 0.2403, 0.6663], ["O", "6c", 0, 0, 0.2645], ["O", "18f", 0.0453, 0.2378, 0.4007], ["O", "18f", 0.0533, 0.2643, 0.927]], "relaxed_in": "r²SCAN+U (U = 2.4 eV on Ni)", "starting_structure": "a guess, made by putting other elements into another crystal's structure, and relaxing or resizing it with learned potentials"}, "ground_state": {"method": "r²SCAN+U", "program": "dft", "energy_above_hull_meV_per_atom": 118, "magnetic_order": "none"}, "notes_on_the_results": {"notes": ["The least direct gap is only 1.49 eV in r²SCAN+U, whose gaps are usually too narrow, so the electronic permittivity and the figures that follow from it may be too large. In our tests r²SCAN's ε∞ was 7% above measurement in GaAs, but 29% in Cu₂O, whose band edge has d states.", "Of the 3.15 that the ions add to the mean permittivity, 1.22 comes from the vibration at 599 cm⁻¹ (kinetic energy 72% O and 28% Ni), 0.64 from that at 616 cm⁻¹ (77% O and 23% Ni) and 0.51 from that at 166 cm⁻¹ (64% Zn and 28% O). The polar vibrations' mean frequency, weighted by what each adds and taken over inverse squares, is 290 cm⁻¹.", "The lowest optical vibration's kinetic energy is 78% Zn and 14% O, and the highest one's 75% O and 25% Ni.", "The structure's symmetry forbids piezoelectricity."]}, "run_times": {"this_property": ["r²SCAN+U DFPT Γ-point phonons, permittivity and Born charges with their ground state (22 atoms, 5×5×5 k-mesh, 6×6×6 k-mesh for the field's response in a reduced basis): 28 min on 16 vCPUs (AMD EPYC)."]}}